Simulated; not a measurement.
{"formula": "LuC2", "space_group": "I4/mmm", "property": "relaxed structure and ground state", "method": {"name": "OFR2", "program": "VASP 6.6.1", "in_general": "The crystal is relaxed with density functional theory in VASP, a plane-wave PAW code, using OFR2, a meta-GGA functional that takes the density's Laplacian in place of the orbitals' kinetic energy, with spin. DFT starts from a learned potential's guess (PET-MAD or PET-OMat) where that lies near the starting structure, and from the starting structure too where the guess goes far. A few collinear magnetic orders are tried wherever a moment survives, and the relaxation keeps the starting symmetry unless such an order lowers it. All this is at 0 K, for perfectly ordered crystals, without zero-point energy, spin–orbit coupling, a Hubbard U or long-range dispersion forces. VASP gives the energies, forces and stresses, and our own optimiser moves the atoms and the cell, with the stress corrected for the finite cutoff. In our tests 14 of 17 magnets with up to four atoms gave a result, for 4 to 38 core-hours each, and most larger ones hadn't after three hours on 16 CPUs. Its stress missed its energy's slope by enough to move the volumes of elemental H, Mn and Fe by 4 to 5%, and its forces on Zr were noisy by up to 0.08 eV/Å. Two elements that it doesn't take here converged in it to energies that seem too low by over 0.1 eV per atom, and a compound could do the same.", "caveats": ["In our tests this functional took one or more elements, which it isn't run on, to energies that seem too low by over 0.1 eV per atom. A compound could do the same."]}, "structure": {"cell": {"a": 3.531, "c": 6.006}, "sites": [["Lu", "2a", 0, 0, 0], ["C", "4e", 0, 0, 0.3906]], "relaxed_in": "OFR2", "starting_structure": "a calculated one from the Materials Project", "before_relaxation": {"space_group": "I4/mmm", "cell": {"a": 3.566, "c": 6.058}, "sites": [["Lu", "2a", 0, 0, 0], ["C", "4e", 0, 0, 0.3921]]}}, "values": {"volume_Å3_per_atom": 12.48, "density_g_per_cm3": 8.82, "formation_energy_eV_per_atom": -0.315, "band_gap_eV": 0.0, "magnetic_order": "none"}, "notes_on_the_results": {"notes": ["Relaxed LuC₂: space group I4/mmm, 3 atoms in the primitive cell, 12.48 Å³ per atom, 8.82 g/cm³", "Neighbours: Lu has 10 C (2 at 2.35 and 8 at 2.58 Å) and 4 Lu at 3.53 Å. C has 1 C at 1.31 Å and 5 Lu (1 at 2.35 and 4 at 2.58 Å).", "Formation energy: −0.315 eV per atom, from hcp Lu (space group P6_3/mmc) and graphite (space group P6_3/mmc).", "Magnetism: no moments. No lower state came from starting with parallel spins.", "Band gap (OFR2): none, so it is a metal. The density of states at the Fermi level, averaged over about 0.1 eV, is 0.23 per eV per atom."]}, "run_times": {"this_calculation": ["VASP, OFR2 single point, 3 runs (3 atoms, light settings): from 39 s (600 k-points) to 97 s (600 k-points, spin-polarised) on 4 vCPUs, summing to 3.3 min.", "The learned potential PET-OMat, finite-difference Hessian to precondition DFT's relaxation, 2 runs (3 atoms): 8 to 13 s each on 4 vCPUs (AMD EPYC).", "VASP, OFR2 relaxation (3 atoms, 576 k-points, 4 steps): 3.3 min on 4 vCPUs (AMD EPYC).", "VASP, OFR2 relaxation (3 atoms, 15×15×15 k-mesh, 3 steps): 2.6 min on 16 vCPUs (AMD EPYC).", "VASP, OFR2 single point with band energies (3 atoms, 1,152 k-points, bands at 307 k-points): 3.0 min on 4 vCPUs (AMD EPYC).", "Together these used 82 vCPU-minutes."]}}